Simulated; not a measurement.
{"formula": "Sc4Pd5Pt4", "space_group": "I4/m", "property": "Bader charges", "method": {"name": "r²SCAN, with Bader's analysis of the density", "program": "our DFT code", "known_error": "In our tests on over 100 crystals, our DFT code's and VASP's mean charges of an element differed by 0.01 e in the median, and by about 0.3 e at most, in perchlorates, where our DFT code's match a calculation with all the electrons."}, "notes": ["A Bader charge is not an oxidation state: in a salt it's usually smaller, and in an alloy it also counts how the atoms share the space.", "Our own script averages the atoms' charges, and gives any maximum of the density on a bond between two like atoms of a non-metal or metalloid to those atoms.", "Electrons between the atoms, as in an electride, count as an atom's unless the density has a maximum there.", "The values leave out spin–orbit coupling."], "structure": {"cell": {"a": 10.234, "c": 4.037}, "sites": [["Sc", "8h", 0.1314, 0.2296, 0], ["Pd", "2a", 0, 0, 0], ["Pd", "8h", 0.3109, 0.4495, 0], ["Pt", "8h", 0.0886, 0.6174, 0]], "relaxed_in": "r²SCAN", "starting_structure": "a calculated one from the Alexandria database"}, "values": {"mean_charges_e": {"Sc": 1.66, "Pd": -0.59, "Pt": -0.91}, "mean_basin_volumes_Å3": {"Sc": 9.8, "Pd": 17.8, "Pt": 20.8}}, "ground_state": {"method": "r²SCAN", "program": "our DFT code", "energy_above_hull_meV_per_atom": 82, "magnetic_order": "none"}, "run_times": {"this_property": ["Our DFT code, r²SCAN single point with Bader charges (13 atoms, 648 k-points): 22 s on 16 vCPUs (Intel Xeon)."]}}